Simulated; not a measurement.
{"material": "amorphous La₀.₆Al₀.₄O₁.₅ on Ge", "family": "amorphous insulators on silicon, germanium and other cubic channels", "design": {"channel": "Ge", "host": "La", "guest": "Al", "share": 0.4, "nitrogen": 0}, "what": "one cell of amorphous La₀.₆Al₀.₄O₁.₅", "formula": "Al16La24O60", "method": "Quenched from the melt with the learned potential PET-MAD, which also gave the vibrations, and relaxed with its cell in r²SCAN (our DFT code). The gap with vibrations is from one snapshot, so its difference from the gap at rest is noisy. A gap is at Γ. It passes over one filled level for every 20 anions, and up to as many empty ones that are spread over fewer than ten atoms. The optical permittivity is from r²SCAN in VASP.", "check_against_measurements": {"summary": "This method failed its check, against internal photoemission from one group on 12 channels and photoemission from seven groups on silicon. Between channels, a change in the insulator's conduction edge over the channel's valence edge was 0.68 eV off (root mean square), where 0.5 was allowed and predicting no change gives 0.70. A change of insulator was 0.69 eV off for electrons, against 0.64, and 0.87 for holes, against 0.92. Without silica, both were about twice as far off as predicting no change. Against internal photoemission, the conduction edges of insulators other than silica lay 0.5 eV too low on silicon, on average, and 0.5 eV too high on germanium. Barriers for holes were 0.7 eV too high on average, and Al₂O₃'s and HfO₂'s on silicon 0.9 to 2.3 eV too high. Nine of the alloy channels weren't compared, SiGe among them. The channel's gap, which the barrier for electrons subtracts, is unchecked, as are the density, the permittivity and the bonds.", "properties": {}}, "caveats": ["By our own rule, a cell is partly crystallised if its cations' strongest Bragg peak is over half a perfect crystal's. Glassy ones have 0.15 to 0.4 of it, and some lie between.", "The hybrid's gaps of these glasses can miss those of real films by about 2 eV either way. Silica's is 9.9 eV against a measured 8.9 (Afanas'ev and Stesmans, 2000)."], "quench_ps": 14.7, "partly_crystallised": false, "density_g_cm3": 5.241, "optical_permittivity_zz": 3.687, "gap_ev": {"r2scan": 3.877, "hse06": 4.93, "dielectric_dependent_pbe0": 5.864, "dielectric_dependent_pbe0_with_vibrations": 5.697}, "cations": {"Al": {"anions_around": 4.125, "median_bond_angstrom": 1.766}, "La": {"anions_around": 6.75, "median_bond_angstrom": 2.491}}, "largest_force_left_ev_angstrom": 0.048, "structure_from_learned_potential": {"lattice_angstrom": [[11.471, 0.0, 0.0], [0.0, 11.471, 0.0], [0.0, 0.0, 11.471]], "sites_fractional": [["Al", 0.9549, 0.074, 0.2807], ["O", 0.5909, 0.37, 0.9299], ["O", 0.3581, 0.9396, 0.683], ["La", 0.6602, 0.0528, 0.8156], ["Al", 0.1047, 0.5666, 0.4421], ["La", 0.9571, 0.3376, 0.2356], ["La", 0.4511, 0.4847, 0.4667], ["La", 0.917, 0.6691, 0.6814], ["O", 0.2651, 0.3792, 0.1376], ["O", 0.598, 0.739, 0.1608], ["O", 0.1023, 0.8247, 0.062], ["La", 0.7592, 0.7748, 0.9305], ["O", 0.0635, 0.303, 0.031], ["La", 0.271, 0.7432, 0.6576], ["O", 0.3886, 0.1042, 0.4895], ["La", 0.391, 0.7766, 0.3574], ["La", 0.2301, 0.0095, 0.1483], ["O", 0.817, 0.8868, 0.7581], ["Al", 0.726, 0.3137, 0.9909], ["La", 0.9482, 0.508, 0.9522], ["O", 0.1658, 0.5815, 0.5817], ["O", 0.1823, 0.0864, 0.6072], ["La", 0.9578, 0.1654, 0.9379], ["O", 0.0575, 0.1798, 0.3182], ["La", 0.7182, 0.8348, 0.2925], ["Al", 0.8913, 0.626, 0.19], ["O", 0.572, 0.4314, 0.6501], ["O", 0.9654, 0.7186, 0.8796], ["La", 0.7835, 0.1095, 0.5213], ["Al", 0.7522, 0.0378, 0.0922], ["Al", 0.0833, 0.8126, 0.912], ["O", 0.3371, 0.5692, 0.7743], ["La", 0.044, 0.8383, 0.4229], ["O", 0.6168, 0.2301, 0.4598], ["Al", 0.2747, 0.6146, 0.9069], ["Al", 0.2043, 0.3581, 0.0003], ["O", 0.8099, 0.6287, 0.0609], ["Al", 0.9603, 0.9387, 0.7282], ["O", 0.3847, 0.3419, 0.3453], ["O", 0.564, 0.7595, 0.8308], ["Al", 0.811, 0.5917, 0.441], ["O", 0.7523, 0.5848, 0.7937], ["O", 0.5594, 0.8863, 0.4081], ["O", 0.8934, 0.1241, 0.1479], ["O", 0.1259, 0.4417, 0.3586], ["La", 0.7904, 0.3962, 0.6977], ["La", 0.5422, 0.5515, 0.8062], ["O", 0.8546, 0.9129, 0.0748], ["O", 0.3177, 0.153, 0.246], ["O", 0.0651, 0.2971, 0.5827], ["O", 0.2069, 0.743, 0.8563], ["O", 0.9828, 0.4925, 0.7487], ["La", 0.1779, 0.4203, 0.71], ["O", 0.932, 0.7622, 0.2445], ["O", 0.0281, 0.8382, 0.6323], ["La", 0.5982, 0.8174, 0.609], ["Al", 0.2985, 0.0015, 0.5555], ["O", 0.053, 0.954, 0.8529], ["O", 0.881, 0.9864, 0.3868], ["O", 0.1095, 0.2085, 0.8037], ["O", 0.317, 0.2945, 0.918], ["O", 0.3719, 0.6399, 0.02], ["O", 0.0524, 0.9574, 0.2417], ["O", 0.4084, 0.5907, 0.2892], ["O", 0.6285, 0.0121, 0.6171], ["O", 0.4819, 0.2591, 0.1061], ["La", 0.4703, 0.8338, 0.0233], ["O", 0.0083, 0.5354, 0.158], ["Al", 0.7069, 0.3472, 0.4065], ["Al", 0.9813, 0.8634, 0.1427], ["O", 0.7385, 0.1577, 0.9867], ["Al", 0.3701, 0.2916, 0.2037], ["O", 0.8253, 0.2591, 0.3682], ["Al", 0.0667, 0.1691, 0.6606], ["O", 0.6478, 0.9477, 0.992], ["O", 0.7716, 0.389, 0.1141], ["O", 0.3891, 0.9148, 0.2091], ["La", 0.5032, 0.2325, 0.6278], ["O", 0.4852, 0.161, 0.8411], ["O", 0.9615, 0.6219, 0.4656], ["La", 0.6153, 0.5327, 0.1692], ["O", 0.7498, 0.7156, 0.5084], ["O", 0.3315, 0.3465, 0.5895], ["O", 0.674, 0.0216, 0.2234], ["O", 0.1742, 0.5014, 0.945], ["La", 0.2153, 0.2537, 0.4321], ["O", 0.608, 0.44, 0.339], ["O", 0.9403, 0.083, 0.6751], ["Al", 0.469, 0.2702, 0.9534], ["O", 0.4403, 0.6939, 0.549], ["O", 0.7828, 0.5936, 0.2917], ["La", 0.2826, 0.0799, 0.8207], ["O", 0.1702, 0.6824, 0.3572], ["O", 0.7806, 0.4537, 0.4982], ["O", 0.7143, 0.2147, 0.696], ["La", 0.5061, 0.0828, 0.3219], ["O", 0.32, 0.9747, 0.9755], ["O", 0.846, 0.3346, 0.8923], ["La", 0.2237, 0.5689, 0.1929], ["O", 0.246, 0.8841, 0.4728]]}, "structure_after_r2scan": {"lattice_angstrom": [[11.074, 0.157, -0.039], [0.157, 11.598, -0.17], [-0.039, -0.17, 11.661]], "sites_fractional": [["Al", 0.9389, 0.0903, 0.2829], ["O", 0.5907, 0.3814, 0.9295], ["O", 0.3435, 0.9485, 0.6853], ["La", 0.6707, 0.0566, 0.8096], ["Al", 0.1066, 0.5655, 0.4496], ["La", 0.9743, 0.3434, 0.2276], ["La", 0.4754, 0.4881, 0.4576], ["La", 0.9232, 0.6619, 0.6827], ["O", 0.2621, 0.3914, 0.1466], ["O", 0.597, 0.7481, 0.1337], ["O", 0.1089, 0.8164, 0.073], ["La", 0.755, 0.7713, 0.9333], ["O", 0.0688, 0.3057, 0.03], ["La", 0.271, 0.7452, 0.6621], ["O", 0.3825, 0.1019, 0.493], ["La", 0.3928, 0.7806, 0.3599], ["La", 0.2166, 0.0318, 0.1614], ["O", 0.8102, 0.8645, 0.7546], ["Al", 0.73, 0.3165, 0.9824], ["La", 0.9378, 0.5074, 0.9504], ["O", 0.1615, 0.5834, 0.5921], ["O", 0.1583, 0.0951, 0.5857], ["La", 0.9634, 0.1647, 0.9363], ["O", 0.0729, 0.1766, 0.2959], ["La", 0.7189, 0.838, 0.2668], ["Al", 0.892, 0.6265, 0.1973], ["O", 0.5766, 0.4323, 0.6376], ["O", 0.9727, 0.7155, 0.8827], ["La", 0.7953, 0.113, 0.5287], ["Al", 0.7521, 0.038, 0.0837], ["Al", 0.0875, 0.8109, 0.9244], ["O", 0.3388, 0.5663, 0.7832], ["La", 0.0411, 0.8405, 0.4268], ["O", 0.6258, 0.227, 0.4525], ["Al", 0.279, 0.6196, 0.9136], ["Al", 0.2065, 0.3719, 0.0075], ["O", 0.8105, 0.6324, 0.0692], ["Al", 0.9566, 0.9232, 0.7429], ["O", 0.3789, 0.3552, 0.352], ["O", 0.5572, 0.7575, 0.8231], ["Al", 0.8088, 0.5796, 0.441], ["O", 0.7655, 0.5783, 0.8111], ["O", 0.5701, 0.8796, 0.4041], ["O", 0.9022, 0.108, 0.1322], ["O", 0.11, 0.4304, 0.3804], ["La", 0.8095, 0.3844, 0.6789], ["La", 0.5562, 0.5516, 0.7962], ["O", 0.8455, 0.8985, 0.0873], ["O", 0.332, 0.1664, 0.2491], ["O", 0.9548, 0.2554, 0.5843], ["O", 0.2224, 0.7536, 0.8658], ["O", 0.9923, 0.4832, 0.7472], ["La", 0.1926, 0.424, 0.7245], ["O", 0.9382, 0.7607, 0.2508], ["O", 0.036, 0.8332, 0.6418], ["La", 0.6046, 0.8174, 0.6126], ["Al", 0.2858, 0.0059, 0.5569], ["O", 0.0435, 0.9483, 0.8705], ["O", 0.8785, 0.9897, 0.3887], ["O", 0.1091, 0.2145, 0.7901], ["O", 0.3151, 0.3114, 0.9144], ["O", 0.3722, 0.6444, 0.0315], ["O", 0.049, 0.9581, 0.2522], ["O", 0.4302, 0.596, 0.2838], ["O", 0.631, 0.014, 0.6168], ["O", 0.4833, 0.2809, 0.1014], ["La", 0.4562, 0.8441, 0.0199], ["O", 0.0148, 0.5358, 0.1655], ["Al", 0.7189, 0.3252, 0.3792], ["Al", 0.9841, 0.8622, 0.1523], ["O", 0.7382, 0.162, 0.9848], ["Al", 0.3771, 0.3048, 0.2089], ["O", 0.8354, 0.2249, 0.334], ["Al", 0.0404, 0.1606, 0.6638], ["O", 0.6475, 0.9546, 0.9804], ["O", 0.7874, 0.3943, 0.1002], ["O", 0.3796, 0.9186, 0.2138], ["La", 0.5068, 0.234, 0.6247], ["O", 0.4865, 0.1708, 0.8392], ["O", 0.9587, 0.6275, 0.4656], ["La", 0.6112, 0.5339, 0.158], ["O", 0.7388, 0.6705, 0.5461], ["O", 0.3214, 0.34, 0.5942], ["O", 0.669, 0.026, 0.2116], ["O", 0.1736, 0.5132, 0.9546], ["La", 0.2171, 0.2537, 0.431], ["O", 0.6166, 0.4177, 0.3104], ["O", 0.9253, 0.0666, 0.708], ["Al", 0.4703, 0.2824, 0.9513], ["O", 0.4414, 0.6948, 0.5481], ["O", 0.7736, 0.6066, 0.2962], ["La", 0.2862, 0.0904, 0.8241], ["O", 0.1794, 0.6726, 0.3669], ["O", 0.7941, 0.4322, 0.4666], ["O", 0.708, 0.2199, 0.697], ["La", 0.5088, 0.0762, 0.3285], ["O", 0.307, 0.001, 0.9844], ["O", 0.8483, 0.3294, 0.8808], ["La", 0.229, 0.5875, 0.1872], ["O", 0.2436, 0.8838, 0.4758]]}, "run_times": ["r²SCAN and HSE06 on the channel's crystal in our DFT code (8 atoms): 44 s on 16 vCPUs (Intel Xeon).", "melt, quench and vibrations of the glass with PET-MAD, 6 runs (100 atoms): 806 to 864 s each on 4 vCPUs (Intel Xeon).", "r²SCAN relaxation of the glass in our DFT code, 6 runs (100 atoms): 93 to 363 s each on 16 vCPUs (AMD EPYC, Intel Xeon).", "levels of the glass in our DFT code, once with HSE06 and twice with dielectric-dependent PBE0, 6 runs (100 atoms): 216 to 385 s each on 16 vCPUs (AMD EPYC).", "melt and quench of the insulator on the channel with PET-MAD, 10 runs (229 atoms): 502 to 1,513 s each on 16 vCPUs (AMD EPYC, Intel Xeon).", "r²SCAN relaxation of the stack in our DFT code, 10 runs (229 atoms): 319 to 1,309 s each on 16 vCPUs (AMD EPYC, Intel Xeon)."]}